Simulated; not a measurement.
{"step": "acac* → CH3C(O)CHC(CH2)O* + H*", "abbreviations": {"acac": "acetylacetonate, C5H7O2"}, "face": "ScSi(010)", "about": "Part of a network of reactions for the thermal atomic layer deposition of ScSi on itself. The slab was cut from the crystal at rev-vdW-DF2's lattice (a = 3.975, b = 9.870, c = 3.658 Å), and is 7.6 Å thick, with its lowest 50% of atoms held and Sc and Si outermost. In rev-vdW-DF2 it had the lowest surface energy of 26 endings of 9 low-index faces that aren't polar, each in its smallest cell, at chemical potentials midway between those of the film's equilibria with its two neighbouring solids. In rev-vdW-DF2's tests of this slab with Cl, CO and an adatom, a finer k-mesh than the energies' moved an energy of adsorption by up to 0.01 eV (0.6%), a wider cell (where the site was the same) by 0.007 eV (0.3%), and more held layers by 0.02 eV (1.1%), where the percentages are of those energies' mean size. Its low work function can bring the program's warning of density in the vacuum, but 7.5 Å more vacuum moved the energies of HN(CH₃)₂, CH₃ and Br by at most 0.001 eV (0.1% of their binding).", "method": "Plane-wave PAW DFT in our DFT code. rev-vdW-DF2 made the structures and vibrations, from starts that learned potentials proposed, and r²SCAN+rVV10, optB88-vdW and RPBE are single points on those structures. optB88-vdW is close kin to rev-vdW-DF2, so their agreement shows little, and RPBE has no dispersion, so it binds large fragments too weakly. A star marks what is adsorbed. Each fragment is alone in its cell on a clean face, where a film that grows is crowded and rough. Energies are electronic, with no zero-point energy unless they say so. The slab is Sc32Si32, with its lowest 32 atoms held, in a cell of 1.16 nm² by 25 Å, with a dipole correction. Its k-mesh is 2×2 shifted for structures and 3×3 for energies, which are extrapolated from a Gaussian smearing of 0.2 eV. Each energy had a search for lower electronic states. rev-vdW-DF2's also tested for a magnet, and the other methods have spin only where it found one. Wavenumbers are with the slab held still, so by the reduced mass the stretch of a bond to one of its atoms is too low, by up to about half where that atom is much the lighter. Reactants and products are each at their lowest found, and apart, from runs that aren't among those timed here. Atoms count as bonded within 1.22 times the sum of their covalent radii plus 0.1 Å, and hollows of different stacking aren't told apart.", "search": "The learned potential PET-MAD began 18 scans and 40 guesses with the bonds half made, and refined the lowest, which it also tried at 24 other places. Another learned potential climbed from 32 copies of the lowest tops. DFT tried 4 of the lowest paths, and a lower one may exist. Moves between sites and conformers are taken to be faster than the step. One calculator jumped between all these structures, which is the likely cause of any warning on its trajectory's energy.", "known_errors": ["Against 15 barriers of small molecules on Ru, Rh, Ir and NiAl, derived from measurements (three are those of functionals that match molecular beams, one of them RPBE), the mean absolute error was 0.41 eV (46% of the mean size) in rev-vdW-DF2, 0.50 (55%) in r²SCAN+rVV10, 0.35 (39%) in optB88-vdW and 0.16 (18%) in RPBE. On average rev-vdW-DF2 put the 7 from the gas 0.56 eV (77%) too low, the 5 splittings on the surface 0.29 eV (31%) too low and the 3 recombinations 0.28 eV (22%) too high. In rev-vdW-DF2, 29 differences between them of over 0.2 eV (0.87 on average) were 58% off, and 86% had the right sign. So rev-vdW-DF2 missed our pass mark (0.2 eV and 25%, with differences under 50% off and 85% right in sign). RPBE met it. Trends between faces are barely tested. No measured case had a halogen, a precursor or a large ligand, or was on Mo or a silicide.", "A random 162 steps were searched again on PET-MAD alone, about three times as hard and from another seed. In rev-vdW-DF2 its top was over 0.1 eV lower (about 14% of a typical barrier) in 24, and that much higher in 11. Only 10 of the lower ones were converged saddles that lead to the products, and those were at most 0.5 eV lower.", "As a test of the program alone, VASP made r²SCAN+rVV10 single points on the same structures for 1099 steps of smaller fragments without spin. Its barriers differed from our DFT code's by a mean 0.004 eV (0.6% of their mean size), and by at most 0.03."], "outcome": "The top is a saddle that was converged on DFT's forces, with a negative curvature along its mode. DFT relaxations from its two sides gave the structures before and after it. Those could stop at 0.05 eV/Å, so either may be a shelf and no true minimum.", "top_above_the_reactants_eV": {"rev-vdW-DF2": 0.62, "r²SCAN+rVV10": 0.7, "optB88-vdW": 0.6, "RPBE": 0.67, "range": "0.10 eV, 15% of their mean size (0.10 eV without RPBE)"}, "reaction_energy_eV": {"rev-vdW-DF2": -0.48, "r²SCAN+rVV10": -0.55, "optB88-vdW": -0.56, "RPBE": -0.55, "range": "0.08 eV, 15% of their mean size (0.08 eV without RPBE)", "signs": "agree"}, "rates": {"about": "By transition-state theory, at kT/h over the highest in free energy of the top and the two sides, with no tunnelling, diffusion or count of equivalent paths. Where two fragments meet, a constant is per site, and is to be multiplied by both coverages. The adsorbate's atoms vibrate harmonically on a rigid slab, with imaginary modes and those under 50 cm⁻¹ raised to that, which understates the entropy of what is loosely bound.", "°C": [200, 300, 400], "forward": {"rev-vdW-DF2_zero_point_change_to_the_top_eV": -0.14, "rev-vdW-DF2_prefactor_over_the_top_at_300_°C_per_s": "3.5e+12", "log10_rate_constant_per_s": {"rev-vdW-DF2": [7.4, 8.3, 9.0], "r²SCAN+rVV10": [6.5, 7.6, 8.4], "optB88-vdW": [7.6, 8.5, 9.1], "RPBE": [6.8, 7.8, 8.6], "range": [1.1, 0.9, 0.7], "range_without_RPBE": [1.1, 0.9, 0.7]}}, "backward": {"rev-vdW-DF2_zero_point_change_to_the_top_eV": -0.01, "rev-vdW-DF2_prefactor_over_the_top_at_300_°C_per_s": "4.5e+12", "log10_rate_constant_per_s": {"rev-vdW-DF2": [1.1, 3.1, 4.5], "r²SCAN+rVV10": [-0.7, 1.7, 3.3], "optB88-vdW": [0.4, 2.5, 4.1], "RPBE": [-0.3, 2.0, 3.6], "range": [1.8, 1.4, 1.2], "range_without_RPBE": [1.8, 1.4, 1.2]}}}, "in_rev-vdW-DF2": {"apart": {"acac*": "O to 1 Sc (×2); C to 1 Sc (×2)", "CH3C(O)CHC(CH2)O*": "C to 1 Sc; O to 1 Sc (×2)", "H*": "H to 2 Sc"}, "along_the_path": {"before": {"eV_against_the_top_on_the_structures_mesh": -0.55, "parting_C10–H11_Å": 1.13, "bonded": "O to 1 Sc; C to 1 Sc (×3); H to 1 Sc; O to 2 Sc"}, "top": {"eV_against_the_top_on_the_structures_mesh": 0.0, "parting_C10–H11_Å": 1.61, "bonded": "O to 1 Sc; C to 1 Sc (×3); H to 1 Sc; O to 2 Sc"}, "after": {"eV_against_the_top_on_the_structures_mesh": -0.84, "parting_C10–H11_Å": 2.94, "bonded": "O to 1 Sc (×2); C to 1 Sc; H to 2 Sc"}}, "at_the_top": {"bonds_to_the_slab_Å": {"O6–Sc(s)": [1.99], "C7–Sc(s)": [2.75], "C9–Sc(s)": [2.43], "C10–Sc(s)": [2.43], "H11–Sc(s)": [1.98], "O14–Sc(s)": [2.1, 2.38]}, "own_bonds_Å": {"C1–C5": 1.51, "C5–O6": 1.32, "C5–C7": 1.39, "C7–C9": 1.46, "C9–C10": 1.43, "C9–O14": 1.36}, "bader_charge_e": -1.9, "bader_charges_e": {"C1": 0.01, "C5": 0.58, "O6": -1.21, "C7": -0.16, "C9": 0.49, "C10": -0.14, "O14": -1.22}, "work_function_eV": {"clean": 2.93, "with_it": 3.22}, "d_band_centre_of_the_bonded_atoms_when_clean_eV": 1.38, "largest_move_of_a_slab_atom_Å": 0.45, "wavenumbers_cm-1": "961i 75 93 116 129 179 200 235 275 295 315 383 410 470 510 535 584 664 779 838 892 932 994 997 1027 1047 1146 1239 1270 1295 1342 1359 1407 1413 1430 1512 2915 2967 2998 3007 3026 3101", "structure_Å": "C1 0.00 0.00 3.25; H2 -0.82 -0.70 3.49; H3 -0.40 0.85 2.69; H4 0.40 0.39 4.21; C5 1.13 -0.66 2.49; O6 2.05 0.18 2.03; C7 1.22 -2.05 2.48; H8 0.38 -2.53 2.99; C9 2.31 -2.99 2.26; C10 2.09 -4.36 2.61; H11 1.52 -5.38 1.50; H12 1.24 -4.59 3.25; H13 3.00 -4.94 2.84; O14 3.53 -2.70 1.73; Sc(s) 2.20 0.93 0.19; Sc(s) -0.21 -1.70 0.16; Sc(s) 2.61 -4.31 0.23; Sc(s) 4.81 -1.87 0.30"}}, "run_times": ["a search for a fragment's poses with the learned potential PET-MAD (78 atoms): 718 s on 16 vCPUs (AMD EPYC).", "a search for a step's saddles with the learned potential PET-MAD (78 atoms): 610 s on 16 vCPUs (Intel Xeon).", "rev-vdW-DF2 search for a saddle and its ends in our DFT code, with the learned potential PET-MAD choosing the steps, 2 runs (78 atoms): 730 to 994 s each on 16 vCPUs (Intel Xeon).", "rev-vdW-DF2 relaxation of a slab in our DFT code (64 atoms): 66 s on 16 vCPUs (Intel Xeon).", "rev-vdW-DF2 single point on a slab in our DFT code, with a search for lower electronic states, 3 runs (64 to 78 atoms): 26 to 801 s each on 16 vCPUs (AMD EPYC, Intel Xeon).", "r²SCAN+rVV10 single point on a slab in our DFT code, with a search for lower electronic states, 2 runs (64 to 78 atoms): 99 to 573 s each on 16 vCPUs (AMD EPYC, Intel Xeon).", "optB88-vdW single point on a slab in our DFT code, with a search for lower electronic states, 2 runs (64 to 78 atoms): 34 to 78 s each on 16 vCPUs (AMD EPYC, Intel Xeon).", "RPBE single point on a slab in our DFT code, with a search for lower electronic states, 2 runs (64 to 78 atoms): 48 to 59 s each on 16 vCPUs (Intel Xeon).", "searches for saddles and their ends with a learned potential, and not DFT (78 atoms): 20 s on one shared H100.", "rev-vdW-DF2 force constants of an adsorbate by finite differences in our DFT code, 3 runs (78 atoms): 263 to 1,298 s each on 16 vCPUs (AMD EPYC, Intel Xeon)."]}